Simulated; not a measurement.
{"film": "amorphous Si₃N₄", "guest": "W", "charge": "0", "method": "Plane-wave PAW DFT in our DFT code, at Γ, in fixed periodic cells with one added atom of the guest. Many starts were proposed by a learned potential, and r²SCAN found every structure here, with a cutoff of 330 eV, coarse grids and a held total spin. Energies are single points at those structures, with a free spin and the program's search for lower electronic states, in r²SCAN, r²SCAN+rVV10 and PBEsol at 570 eV, and in HSE06 and DD-PBE0 at 510 eV. (The cutoffs are smooth, and the program's warnings quote their upper ends, 10% higher.) Another method may prefer another site, spin or path than r²SCAN's. DD-PBE0 is PBE0 with 1/ε∞ of exact exchange, here 0.24. A full shell with a wide gap was tested for a magnetic state only in r²SCAN. There is no spin–orbit coupling, and no thermal or zero-point term. A cell's highest filled and lowest empty Kohn–Sham levels are given where they lie at the guest, shifted for its images, which can put them outside the gap.", "cells": "The film is modelled by 6 periodic cells, with no surface, which were chosen from 32 for a low energy, a wide gap and few dangling bonds. First learned NEP potentials quenched them from the melt at a median rate of about 20 K/ps and a chosen density, with springs against gas molecules, and the learned PET-MAD-S 1.6 annealed those. r²SCAN, in an earlier build of our DFT code, then aged each by keeping whichever of over 100 local disturbances lowered it, and r²SCAN+rVV10 relaxed it to zero stress. This record uses 4 of them.", "check_against_measurements": "This film and charge haven't been checked. In the method's main check, which it missed, singly charged ions' barriers in SiO₂ and As₂Se₃ were about a quarter too low. Six looser comparisons were from 56% too low to 31% too high, and four disputed or doubtful measurements were missed by factors of 2 to 9.", "known_errors": "Cells' barriers scatter by a median 21% of their mean. A missed chain leaves a barrier too high, and a missed site too low. Searched twice as hard from another seed, 11 barriers under 2.8 eV moved by a mean of 7% (37% at worst). Higher ones are usually too high: 11 moved by a mean of 12% (39% at worst), mostly downwards. The RPA, at r²SCAN's structures, differed from 113 full shells' barriers by a mean of 4%, and VASP's r²SCAN from 14 barriers by 1%. In cells four times as large, 9 barriers at charge +1 moved by a mean of 1.4%, and 3 other saddles weren't found again. Real films have rarer and deeper traps, and other defects, than a few small cells do.", "film_alone": {"atoms_in_a_cell": {"N": 64, "Si": 48}, "density_g_per_cm3": 3.08, "r²SCAN_permittivity_at_Γ_as_a_median_of_three_cells": {"static": 8.44, "optical": 4.11}, "gap_at_Γ_eV": {"r²SCAN": 3.44, "r²SCAN+rVV10": 3.4, "PBEsol": 2.91, "HSE06": 4.31, "DD-PBE0": 4.98}, "flaws_summed_over_these_cells": {"N with 4 bonds": 14, "N with 2 bonds": 8, "Si with 5 bonds": 6}}, "definitions": "A cell's barrier is the highest top on the lowest chain of hops found that takes the guest from its lowest site to a site at least 10 Å away, and counts from the lowest site. The search, in r²SCAN, pulled the guest from the low sites in many directions, ran elastic bands between some of them, converged the saddles that mattered, and relaxed to both sides of each. The other methods were run only at the first site and r²SCAN's one or two highest tops, so they can miss their own highest. It's that atom's own barrier, with no field and no other defect. The charge is the whole cell's, and the barrier has no correction for its images. The film's strain energy is that of its atoms as they stand, with the guest taken away, over the untouched film. Its lasting change compares the last site with the first, each emptied and relaxed. Two of the film's atoms count as bonded up to 0.33 Å over their covalent radii's sum, unless both are Si, Ge, B or P and they share two or more N, O or C neighbours. A bond is listed as broken or made only if their distance also changes by over 0.5 Å, and a metal's contacts with metals, Si or Ge aren't listed.", "this_charge's_mean_energy_over_the_stablest_at_mid-gap_eV": {"r²SCAN": 0.0, "HSE06": 0.0}, "methods_spread_percent_of_r²SCAN's": 9, "methods_agree_on_the_cells'_order": false, "by_cell": {"cell 1": {"search": "9 paths that a learned potential proposed, 593 pulls (219 of them drawing together atoms of the film that had lost a bond) and 27 bands met 278 sites and 49 converged saddles, in 24,337 force calls, of which the last 7,602 gained little or nothing.", "r²SCAN": {"lowest_site": {"film's_bonds_changed": {"broken": {"Si–N": 6}, "made": {"Si–N": 5, "Si–Si": 1}}, "neighbours_Å": "N 1.75, N 2.10, Si 2.31, N 2.33, Si 2.49", "guest's_Bader_charge_e": 1.12, "cell's_moment_μB": 0, "highest_filled_level": {"over_the_film's_valence_edge_eV": 1.37, "share_on_the_guest": 0.53}, "lowest_empty_level": {"over_the_film's_valence_edge_eV": 3.12, "share_on_the_guest": 0.41}, "film's_strain_energy_eV": 7.89, "atoms_within_3.6_Å_of_the_guest_xyz": "N 1.42 -0.01 1.02; N -1.70 -1.19 0.30; Si 0.91 -1.91 -0.92; N -1.83 1.40 -0.36; Si 1.38 1.15 -1.72; Si -1.02 1.87 -1.84; Si -2.80 -0.13 -0.36; N -0.97 0.28 -2.79; Si 2.83 0.83 0.57; Si -1.50 -2.84 0.50; N 2.62 -1.69 -1.06; N -0.04 0.93 3.23; N 0.49 2.63 -2.12; N 0.07 -3.44 -0.34; N 2.95 1.51 -1.07; N 0.38 -2.34 -2.67; N 1.79 0.04 -3.12"}, "highest_top": {"distance_from_the_lowest_site_Å": 9.6, "film's_bonds_changed_since_then": {"broken": {"Si–N": 10}, "made": {"Si–N": 8, "Si–Si": 1}}, "neighbours_Å": "N 2.05, N 2.07, N 2.14, Si 2.40, Si 2.42, Si 2.42, N 2.50", "guest's_Bader_charge_e": 1.03, "cell's_moment_μB": 0, "highest_filled_level": {"over_the_film's_valence_edge_eV": 1.16, "share_on_the_guest": 0.34}, "lowest_empty_level": {"over_the_film's_valence_edge_eV": 2.27, "share_on_the_guest": 0.53}, "film's_strain_energy_eV": 11.12, "atoms_within_3.6_Å_of_the_guest_xyz": "N 1.57 -1.22 0.49; N -1.84 0.16 -0.93; N -0.38 1.91 0.89; Si -2.04 -0.81 0.97; Si -1.32 -1.32 -1.53; Si 0.85 -0.64 -2.18; N 2.08 1.22 0.66; N 1.25 1.15 -2.26; Si 2.40 1.50 -1.04; Si 1.08 2.33 1.59; N -1.19 -1.92 2.05; Si 2.78 -0.30 1.34; N -2.53 0.62 1.82; Si -1.90 2.18 1.49; Si 1.82 -2.70 -0.41; N 1.46 -2.25 -2.03; Si -0.01 2.21 -2.83"}, "hops": [{"top_eV": 4.79, "neighbours_at_the_top_Å": "N 2.00, N 2.24, N 2.26, Si 2.32, N 2.34, N 2.43, Si 2.48, N 2.61", "next_site_eV": 3.16, "neighbours_there_Å": "N 1.86, N 2.01, N 2.29, N 2.31, N 2.46, Si 2.76", "guest_moves_Å": 2.5, "film's_largest_move_Å": 1.7, "lesser_sites_passed": 3}, {"top_eV": 4.85, "neighbours_at_the_top_Å": "N 2.06, N 2.08, N 2.19, Si 2.37, N 2.47, N 2.83, N 2.90", "next_site_eV": 1.72, "neighbours_there_Å": "N 2.05, N 2.10, N 2.19, Si 2.23, N 2.44, N 2.78", "guest_moves_Å": 0.9, "film's_largest_move_Å": 1.3, "lesser_sites_passed": 1}, {"top_eV": 3.82, "top_is": "the highest point of a pull or a band, as no saddle converged", "neighbours_at_the_top_Å": "N 2.22, N 2.26, Si 2.35, N 2.38, N 2.48, N 2.82", "next_site_eV": 1.9, "neighbours_there_Å": "N 2.25, N 2.28, N 2.35, N 2.38, Si 2.43, N 2.54, Si 2.56", "guest_moves_Å": 4.7, "film's_largest_move_Å": 1.1, "lesser_sites_passed": 6}, {"top_eV": 5.53, "neighbours_at_the_top_Å": "N 2.05, N 2.07, N 2.14, Si 2.40, Si 2.42, Si 2.42, N 2.50", "next_site_eV": 3.34, "neighbours_there_Å": "N 1.91, N 1.96, N 2.06, N 2.31, Si 2.48, Si 2.53", "guest_moves_Å": 3.6, "film's_largest_move_Å": 2.3, "lesser_sites_passed": 5}, {"top_eV": 4.92, "neighbours_at_the_top_Å": "N 2.00, N 2.13, N 2.26, N 2.31, Si 2.41, Si 2.41, N 2.47", "next_site_eV": 3.49, "neighbours_there_Å": "N 2.04, N 2.17, N 2.27, N 2.36, Si 2.47, Si 2.48, N 2.61, Si 2.64, Si 3.02", "guest_moves_Å": 1.3, "film's_largest_move_Å": 1.4, "lesser_sites_passed": 2}, {"top_eV": 4.85, "neighbours_at_the_top_Å": "N 2.08, N 2.16, N 2.17, Si 2.36, N 2.51, Si 2.54, N 2.64, N 2.76, Si 2.88", "next_site_eV": 4.27, "neighbours_there_Å": "N 1.98, N 2.21, Si 2.36, N 2.38, N 2.44, Si 2.50, N 2.61, Si 2.67, Si 2.80", "guest_moves_Å": 0.5, "film's_largest_move_Å": 1.4, "lesser_sites_passed": 1}], "film's_bonds_changed_at_the_end": {"broken": {"Si–N": 7}, "made": {"Si–N": 6}}, "lasting_change_in_the_film_eV": -0.5}}, "cell 2": {"search": "12 paths that a learned potential proposed, 478 pulls (181 of them drawing together atoms of the film that had lost a bond) and 22 bands met 251 sites and 68 converged saddles, in 21,588 force calls, of which the last 7,775 gained little or nothing.", "r²SCAN": {"lowest_site": {"film's_bonds_changed": {"broken": {"Si–N": 3}}, "neighbours_Å": "N 2.12, N 2.16, N 2.22, N 2.39, Si 2.39, Si 2.50, Si 2.52, N 2.57", "guest's_Bader_charge_e": 0.98, "cell's_moment_μB": 0, "highest_filled_level": {"over_the_film's_valence_edge_eV": 0.5, "share_on_the_guest": 0.27}, "lowest_empty_level": {"over_the_film's_valence_edge_eV": 2.56, "share_on_the_guest": 0.46}, "film's_strain_energy_eV": 6.35, "atoms_within_3.6_Å_of_the_guest_xyz": "N -0.34 -2.03 -0.48; N 1.24 1.58 -0.80; N -1.61 1.51 0.24; N 0.98 1.09 1.88; Si -1.91 -1.34 -0.52; Si 1.03 -0.86 -2.11; Si -1.23 0.39 -2.17; N 1.94 -1.46 0.84; Si 0.57 -2.61 0.85; Si 2.36 0.06 1.67; N -0.38 -1.99 2.15; Si 2.80 0.92 -1.03; N 0.01 -0.14 -3.29; Si -2.70 1.22 1.48; Si -0.22 1.07 3.16; N -2.50 -0.83 -2.06; Si 1.04 3.18 -0.31; N 2.78 -0.57 -1.91; Si -1.82 2.83 -0.86; N -1.68 2.05 -2.39"}, "highest_top": {"distance_from_the_lowest_site_Å": 9.5, "film's_bonds_changed_since_then": {"broken": {"Si–N": 2}, "made": {"Si–N": 4}}, "neighbours_Å": "N 2.05, N 2.19, N 2.21, Si 2.29, Si 2.42, N 2.43, N 2.71", "guest's_Bader_charge_e": 0.62, "cell's_moment_μB": 0, "highest_filled_level": {"over_the_film's_valence_edge_eV": 2.12, "share_on_the_guest": 0.52}, "film's_strain_energy_eV": 5.95, "atoms_within_3.6_Å_of_the_guest_xyz": "N -1.29 -0.75 1.41; N 1.72 -0.72 -1.14; N 1.17 1.86 -0.23; Si 2.28 0.12 0.17; Si 1.05 -2.18 -0.20; N -0.12 0.33 -2.41; Si -2.43 0.12 0.47; Si 0.19 2.06 -1.71; N -1.94 1.71 0.80; N 2.11 0.52 1.83; N -2.55 -0.06 -1.30; Si -1.06 -2.46 1.26; Si -1.61 -0.51 -2.67; Si 1.45 -0.43 -2.79; Si 0.96 3.06 1.01; N 2.53 -1.98 1.02; N 0.30 -3.42 0.78; N -1.09 3.14 -1.31"}, "hops": [{"top_eV": 4.98, "neighbours_at_the_top_Å": "N 1.96, N 2.02, N 2.07, N 2.26, Si 2.34, N 2.83", "next_site_eV": 2.81, "neighbours_there_Å": "N 2.14, N 2.23, N 2.23, N 2.29, Si 2.31, Si 2.31", "guest_moves_Å": 2.6, "film's_largest_move_Å": 0.9, "lesser_sites_passed": 5}, {"top_eV": 4.44, "neighbours_at_the_top_Å": "N 2.01, N 2.20, N 2.27, Si 2.40, N 2.69", "next_site_eV": 1.44, "neighbours_there_Å": "N 1.74, Si 2.29, Si 2.33, N 2.33, N 2.51, N 2.57", "guest_moves_Å": 3.6, "film's_largest_move_Å": 0.9, "lesser_sites_passed": 8}, {"top_eV": 4.2, "neighbours_at_the_top_Å": "N 1.85, Si 2.34, N 2.52, N 2.57, N 2.72, N 2.77, Si 2.79, N 2.81", "next_site_eV": 2.62, "neighbours_there_Å": "N 1.74, Si 2.32, Si 2.37, N 2.39, N 2.63, Si 2.66, N 2.83", "guest_moves_Å": 1.3, "film's_largest_move_Å": 1.5, "lesser_sites_passed": 1}, {"top_eV": 5.36, "neighbours_at_the_top_Å": "N 1.86, N 2.18, Si 2.24, Si 2.37, N 2.54, N 2.63", "next_site_eV": 3.65, "neighbours_there_Å": "N 1.98, N 2.09, N 2.21, Si 2.35, N 2.41, Si 2.47", "guest_moves_Å": 3.0, "film's_largest_move_Å": 2.3, "lesser_sites_passed": 4}, {"top_eV": 5.65, "top_is": "the highest point of a pull or a band, as no saddle converged", "neighbours_at_the_top_Å": "N 2.05, N 2.19, N 2.21, Si 2.29, Si 2.42, N 2.43, N 2.71", "next_site_eV": 3.73, "neighbours_there_Å": "N 1.75, N 2.25, Si 2.34, Si 2.44, N 2.55, N 2.62", "guest_moves_Å": 0.9, "film's_largest_move_Å": 1.8, "lesser_sites_passed": 4}, {"top_eV": 5.12, "neighbours_at_the_top_Å": "N 1.80, N 2.35, N 2.36, Si 2.37, Si 2.48, N 2.53", "next_site_eV": 3.84, "neighbours_there_Å": "N 1.96, N 2.10, N 2.27, Si 2.32, N 2.36, Si 2.63, N 2.66", "guest_moves_Å": 0.9, "film's_largest_move_Å": 1.9}], "film's_bonds_changed_at_the_end": {"broken": {"Si–N": 3}, "made": {"Si–N": 4}}, "lasting_change_in_the_film_eV": 0.6}}, "cell 3": {"search": "12 paths that a learned potential proposed, 670 pulls (237 of them drawing together atoms of the film that had lost a bond) and 28 bands met 304 sites and 59 converged saddles, in 24,524 force calls, of which the last 7,824 gained little or nothing.", "r²SCAN": {"lowest_site": {"film's_bonds_changed": {"broken": {"Si–N": 2}, "made": {"Si–Si": 1}}, "neighbours_Å": "N 2.06, N 2.11, N 2.18, N 2.23, N 2.80, N 2.90", "cell's_moment_μB": 2.0, "guest's_Hirshfeld_moment_μB": 1.5, "highest_filled_level": {"over_the_film's_valence_edge_eV": 0.79, "share_on_the_guest": 0.51}, "lowest_empty_level": {"over_the_film's_valence_edge_eV": 2.06, "share_on_the_guest": 0.54}, "film's_strain_energy_eV": 6.76, "atoms_within_3.6_Å_of_the_guest_xyz": "N 1.54 -0.49 1.28; N -0.90 0.20 1.90; N -2.08 -0.61 -0.28; N -0.55 0.19 -2.16; Si -1.52 -2.18 -0.32; Si 0.80 1.50 -2.09; Si 0.61 0.03 2.65; N -0.45 -2.55 1.04; N 1.60 -1.42 -1.96; Si 0.04 -1.37 -2.63; Si -3.18 0.63 -0.37; N -0.83 -2.57 -1.85; Si -2.45 0.68 2.40; Si -1.67 1.26 -2.86"}, "highest_top": {"distance_from_the_lowest_site_Å": 4.0, "film's_bonds_changed_since_then": {"broken": {"Si–N": 2, "Si–Si": 1}, "made": {"Si–N": 1, "Si–Si": 1}}, "neighbours_Å": "N 1.94, N 1.96, N 2.24, Si 2.50, N 2.52, N 2.71", "guest's_Bader_charge_e": 1.38, "cell's_moment_μB": 2.0, "guest's_Hirshfeld_moment_μB": 1.36, "highest_filled_level": {"over_the_film's_valence_edge_eV": 1.26, "share_on_the_guest": 0.06}, "lowest_empty_level": {"over_the_film's_valence_edge_eV": 2.26, "share_on_the_guest": 0.54}, "film's_strain_energy_eV": 9.55, "atoms_within_3.6_Å_of_the_guest_xyz": "N 0.48 1.37 1.29; N -0.82 -0.92 -1.52; N 1.12 -1.93 -0.01; Si 1.25 0.71 -2.04; N -2.33 0.96 -0.04; Si 0.51 -1.92 -1.79; N -0.34 2.29 -1.41; Si 2.02 0.77 1.68; Si -2.35 -0.24 -1.44; N -1.50 -2.57 0.64; N -1.95 -0.06 2.38; Si -1.63 2.62 -0.37; Si 0.15 -2.97 1.02; N 3.15 0.09 0.61; Si -1.63 -1.77 2.19; Si 2.86 -1.59 0.44; N 2.59 1.73 -1.42; Si -0.10 2.66 2.15; N 1.72 -0.20 3.00; N -0.08 -2.34 2.60; N 1.88 -1.47 -2.57"}, "hops": [{"top_eV": 4.06, "neighbours_at_the_top_Å": "N 1.94, N 1.99, Si 2.29, N 2.50", "next_site_eV": 0.36, "neighbours_there_Å": "N 2.00, N 2.01, N 2.07, N 2.10, N 2.56, Si 2.84", "guest_moves_Å": 3.6, "film's_largest_move_Å": 3.1, "lesser_sites_passed": 4}, {"top_eV": 4.55, "neighbours_at_the_top_Å": "N 1.94, N 1.96, N 2.24, Si 2.50, N 2.52, N 2.71", "next_site_eV": 2.8, "neighbours_there_Å": "N 2.06, N 2.15, N 2.31, N 2.33, Si 2.33, N 2.45, N 2.46, Si 2.70", "guest_moves_Å": 2.1, "film's_largest_move_Å": 3.1, "lesser_sites_passed": 2}, {"top_eV": 3.84, "neighbours_at_the_top_Å": "N 2.16, N 2.16, N 2.20, N 2.29, Si 2.41, N 2.73, N 2.92", "next_site_eV": 2.08, "neighbours_there_Å": "N 2.00, N 2.05, N 2.19, N 2.23, Si 2.27, Si 2.32, N 2.65", "guest_moves_Å": 2.2, "film's_largest_move_Å": 1.1, "lesser_sites_passed": 1}, {"top_eV": 3.57, "top_is": "the highest point of a pull or a band, as no saddle converged", "neighbours_at_the_top_Å": "N 1.94, N 2.14, Si 2.26, Si 2.26, N 2.31", "next_site_eV": 1.34, "neighbours_there_Å": "N 1.94, N 2.02, N 2.13, N 2.40, Si 2.42, N 2.42, Si 2.57", "guest_moves_Å": 2.0, "film's_largest_move_Å": 1.5, "lesser_sites_passed": 1}, {"top_eV": 3.42, "neighbours_at_the_top_Å": "N 1.94, N 2.00, N 2.04, N 2.21, N 2.52", "next_site_eV": 0.69, "neighbours_there_Å": "N 1.97, N 1.98, N 2.08, N 2.15, Si 2.48, Si 2.51, N 2.76", "guest_moves_Å": 0.6, "film's_largest_move_Å": 2.2}, {"top_eV": 4.24, "top_is": "the highest point of a pull or a band, as no saddle converged", "neighbours_at_the_top_Å": "N 1.97, N 2.10, Si 2.24, N 2.29, N 2.32, Si 2.42", "next_site_eV": 3.17, "neighbours_there_Å": "N 2.19, N 2.23, N 2.26, N 2.26, N 2.29, Si 2.45, Si 2.49, Si 2.54", "guest_moves_Å": 2.1, "film's_largest_move_Å": 1.7}], "film's_bonds_changed_at_the_end": {"broken": {"Si–N": 3, "Si–Si": 1}, "made": {"Si–N": 3}}, "lasting_change_in_the_film_eV": 4.77}}, "cell 4": {"search": "10 paths that a learned potential proposed, 844 pulls (350 of them drawing together atoms of the film that had lost a bond) and 28 bands met 376 sites and 59 converged saddles, in 31,873 force calls, of which the last 4,944 gained little or nothing.", "r²SCAN": {"lowest_site": {"film's_bonds_changed": {"broken": {"Si–N": 5}, "made": {"Si–N": 3}}, "neighbours_Å": "N 2.07, N 2.08, Si 2.36, N 2.41, N 2.41, Si 2.57, N 2.75", "guest's_Bader_charge_e": 1.17, "cell's_moment_μB": 2.0, "guest's_Hirshfeld_moment_μB": 1.41, "highest_filled_level": {"over_the_film's_valence_edge_eV": 1.25, "share_on_the_guest": 0.54}, "lowest_empty_level": {"over_the_film's_valence_edge_eV": 2.72, "share_on_the_guest": 0.47}, "film's_strain_energy_eV": 5.36, "atoms_within_3.6_Å_of_the_guest_xyz": "N -1.25 0.99 -1.31; N 1.45 -1.48 0.12; Si -1.10 -1.84 0.99; N 1.88 1.38 0.58; N -1.60 1.15 1.38; Si -1.33 -0.98 -1.96; N 1.02 -0.22 2.55; Si -2.34 1.84 -0.29; Si 1.92 -1.48 1.77; Si 1.52 1.41 2.22; Si 2.03 -2.30 -1.24; N -1.30 -1.50 2.69; Si -1.97 0.11 2.72; N 2.27 1.41 -2.13; Si 2.63 2.20 -0.65; N -2.64 -2.28 0.36; Si -1.14 1.84 -2.82; Si -1.24 2.80 1.90"}, "highest_top": {"distance_from_the_lowest_site_Å": 7.0, "film's_bonds_changed_since_then": {"broken": {"Si–N": 2}, "made": {"Si–N": 2}}, "neighbours_Å": "N 2.22, N 2.26, N 2.28, N 2.37, N 2.42, N 2.55", "guest's_Bader_charge_e": 1.59, "cell's_moment_μB": 2.0, "guest's_Hirshfeld_moment_μB": 2.23, "lowest_empty_level": {"over_the_film's_valence_edge_eV": 1.44, "share_on_the_guest": 0.58}, "film's_strain_energy_eV": 7.97, "atoms_within_3.6_Å_of_the_guest_xyz": "N 1.24 1.71 0.67; N -1.93 -1.16 0.21; N 0.41 -1.89 -1.21; N 1.79 0.34 -1.52; N 0.60 -0.07 2.34; N -0.55 1.69 -1.82; Si 2.54 0.61 0.07; Si 0.49 2.59 -0.63; Si -1.07 -2.59 -0.50; Si 1.13 -1.00 -2.53; Si 0.86 1.64 2.42; N 3.04 -0.32 1.35; N -0.91 -2.07 2.64; Si -2.36 -1.75 1.88; N -0.15 -0.47 -3.50; N -0.05 -3.52 0.51"}, "hops": [{"top_eV": 4.07, "neighbours_at_the_top_Å": "N 1.96, Si 2.25, N 2.34, Si 2.34, N 2.50, N 2.52", "next_site_eV": 3.05, "neighbours_there_Å": "N 1.92, N 2.16, Si 2.27, N 2.30, Si 2.51, N 2.58, Si 2.61", "guest_moves_Å": 2.5, "film's_largest_move_Å": 1.6, "lesser_sites_passed": 1}, {"top_eV": 4.19, "neighbours_at_the_top_Å": "N 2.15, N 2.22, N 2.25, Si 2.30, Si 2.33, N 2.41, Si 2.60, N 2.74, N 2.78", "next_site_eV": 3.25, "neighbours_there_Å": "N 2.08, N 2.15, Si 2.28, Si 2.31, N 2.32, N 2.36, N 2.37", "guest_moves_Å": 1.9, "film's_largest_move_Å": 0.9, "lesser_sites_passed": 7}, {"top_eV": 4.22, "top_is": "the highest point of a pull or a band, as no saddle converged", "neighbours_at_the_top_Å": "N 1.92, Si 2.23, N 2.28, N 2.29, Si 2.31, N 2.64, N 2.65", "next_site_eV": 2.41, "neighbours_there_Å": "N 1.91, N 2.10, N 2.30, Si 2.34, N 2.41, Si 2.52", "guest_moves_Å": 1.5, "film's_largest_move_Å": 1.3, "lesser_sites_passed": 1}, {"top_eV": 4.8, "neighbours_at_the_top_Å": "N 2.22, N 2.26, N 2.28, N 2.37, N 2.42, N 2.55", "next_site_eV": 1.6, "neighbours_there_Å": "N 1.86, N 2.01, N 2.02, N 2.19, N 2.93", "guest_moves_Å": 4.4, "film's_largest_move_Å": 1.5, "lesser_sites_passed": 6}, {"top_eV": 4.44, "neighbours_at_the_top_Å": "N 1.87, N 2.08, N 2.17, N 2.25, N 2.26", "next_site_eV": 3.66, "neighbours_there_Å": "N 1.92, N 2.00, N 2.13, N 2.18, N 2.25, N 2.42", "guest_moves_Å": 1.9, "film's_largest_move_Å": 1.3, "lesser_sites_passed": 1}, {"top_eV": 4.54, "top_is": "the highest point of a pull or a band, as no saddle converged", "neighbours_at_the_top_Å": "N 2.11, N 2.12, N 2.17, N 2.21, N 2.22, Si 2.60", "next_site_eV": 3.79, "neighbours_there_Å": "N 2.12, N 2.14, N 2.22, N 2.25, N 2.25, N 2.33", "guest_moves_Å": 2.0, "film's_largest_move_Å": 1.2, "lesser_sites_passed": 3}], "film's_bonds_changed_at_the_end": {"broken": {"Si–N": 2}, "made": {"Si–N": 2}}, "lasting_change_in_the_film_eV": 0.54}}}, "doubts": ["Some of these results are doubtful; see the notes after them."], "notes_on_the_results": {"doubts": ["At the lowest site in cell 1, the guest binds to or undoes a flaw of the cell's own (N with 2 bonds, N with 4 bonds), which may hold some of the charge, and may be rarer in a real film.", "The highest top in cell 2 is the highest point of a pull or a band, as no saddle converged, so it's rough.", "At the lowest site in cell 2, the guest binds to or undoes a flaw of the cell's own (N with 2 bonds, N with 4 bonds), which may hold some of the charge, and may be rarer in a real film.", "In cell 2 the guest leaves the film damaged, so a lower way probably exists, which may be a collective one.", "At the lowest site in cell 3, the guest binds to or undoes a flaw of the cell's own (N with 2 bonds, N with 4 bonds), which may hold some of the charge, and may be rarer in a real film.", "In cell 3 the guest leaves the film damaged, so a lower way probably exists, which may be a collective one.", "At the lowest site in cell 4, the guest binds to or undoes a flaw of the cell's own (N with 2 bonds, N with 4 bonds, Si with 5 bonds), which may hold some of the charge, and may be rarer in a real film."]}, "run_times": ["further relaxations at one charge, in r²SCAN at the searches' cutoff, in our DFT code, 4 runs (113 atoms): 74 to 130 s each on one H100.", "a stretch of the search for hops, in r²SCAN at the searches' cutoff, in our DFT code, 9 runs (113 atoms): 444 to 4,229 s each on one H100.", "searches for saddles and their ends with a learned potential, and not DFT, 8 runs (113 atoms): 233 to 843 s each on one shared H100.", "saddles from proposed paths, in r²SCAN at the searches' cutoff, in our DFT code, 4 runs (113 atoms): 237 to 587 s each on one H100.", "bands that could complete a lower chain, in r²SCAN at the searches' cutoff, in our DFT code, 4 runs (113 atoms): 36 to 81 s each on one H100.", "single points in r²SCAN, with the search for lower states, in our DFT code, 16 runs (112 to 113 atoms): 44 to 2,591 s each on 8 vCPUs (AMD EPYC 9755, Intel Xeon).", "single points in r²SCAN, then r²SCAN+rVV10, then PBEsol, with the search for lower states, in our DFT code, 8 runs (113 atoms): 157 to 306 s each on 8 vCPUs (AMD EPYC 9755).", "single points in HSE06, then DD-PBE0, with the search for lower states, in our DFT code, 8 runs (113 atoms): 26 to 33 s each on one H100.", "relaxations of the film with the guest taken out, in r²SCAN at the searches' cutoff, in our DFT code, 4 runs (112 atoms): 186 to 262 s each on 4 vCPUs (AMD EPYC 9755)."]}